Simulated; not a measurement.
{"formula": "Gd(NO3)(OH)2", "space_group": "P2_1", "property": "the band gap in LAK, TASK, mTASK or HLE17, semilocal stand-ins for a hybrid", "method": {"name": "a meta-GGA made for gaps, starting from the crystal as relaxed in r²SCAN+rVV10", "program": "VASP 6.6.1", "settings": {"functional": "mTASK"}, "run_in": "mTASK", "in_general": "Each meta-GGA is self-consistent on the ground state's structure and magnetic order, without spin–orbit coupling. Against measured gaps, our mean signed errors for s–p semiconductors and for insulators over 4.5 eV were: TASK +0.1 and −0.5 eV, mTASK +0.4 and +0.5, LAK −0.2 and −2.4, HLE17 −0.3 and −1.7, and r²SCAN −0.6 and −2.5. All were low for oxides with empty d shells, and TASK averaged −0.7 in oxides and fluorides. VASP gives the levels, and our own scripts find the band edges. Any check in GPAW calls Libxc through a wrapper of our own for LAK and HLE17, and makes some of its PAW files afresh.", "caveats": ["In an insulator, potentials of this kind put the f levels of Gd too near the Fermi level. So a real gap that involves them usually comes out too small, and is often missing where the shell holds electrons."]}, "notes": ["In an insulator, potentials of this kind put the f levels of Gd too near the Fermi level. So a real gap that involves them usually comes out too small, and is often missing where the shell holds electrons."], "values": {"band_gap_in_mTASK_in_eV": 5.12, "excess_of_the_least_direct_gap_over_the_band_gap_in_mTASK_in_eV": 0}, "structure": {"cell": {"a": 6.245, "b": 3.71, "c": 7.663, "beta": 97}, "sites": [["Gd", "2a", 0.2362, 0, 0.4059], ["N", "2a", 0.28, 0.3772, 0.0686], ["H", "2a", 0.0999, 0.9968, 0.7613], ["H", "2a", 0.3337, 0.4795, 0.6909], ["O", "2a", 0.0229, 0.0049, 0.6437], ["O", "2a", 0.1546, 0.115, 0.0773], ["O", "2a", 0.3138, 0.5116, 0.9296], ["O", "2a", 0.3742, 0.4974, 0.2146], ["O", "2a", 0.3766, 0.4942, 0.574]], "relaxed_in": "r²SCAN+rVV10", "starting_structure": "a measured one from the Crystallography Open Database"}, "notes_on_the_results": {"notes": ["Band gap in mTASK, by VASP, on the structure and in the magnetic order that r²SCAN+rVV10 gave: 5.12 eV, direct. That is in the zone of the magnetic cell, which is twice as large as the crystal's primitive cell and folds its bands.", "Band gap in r²SCAN+rVV10 itself, by our DFT code in the ground state: 4.11 eV, direct.", "Moments within atomic spheres in mTASK: Gd 6.95 μB (r²SCAN+rVV10 has 6.89)."]}, "run_times": {"this_calculation": ["VASP, mTASK ground state and band-edge search, including its r²SCAN start (36 atoms, 36 k-points, spin-polarised): 3.1 h on 16 vCPUs (AMD EPYC)."]}}